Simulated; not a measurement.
{"property": "how strain changes a hop's barrier", "host": "monoclinic ZrO2", "formula": "ZrO2", "defect": "an interstitial Mn", "symbol": "Mn_i", "method": "Plane-wave PAW DFT, in a supercell of 144 sites with one k-point away from Γ, Gaussian smearing of 0.01 eV and no symmetry, at 0 K and without vibrations, dispersion or spin–orbit coupling. The starts are the lowest form and the highest saddle of the lowest path for long-range travel that a search with elastic bands had found in r²SCAN, without strain and with an older build. r²SCAN relaxed the atoms to 0.005 eV/Å without strain, and to 0.01 at each strain of the series. The saddle, to twice those forces, came from a minimum-mode search that tested its curvature and order once but not its ends, and was mostly followed by relaxations across that mode and our own Newton steps along it. HSE06 and PBEsol each moved the atoms again, without strain. Each method has its own lattice and elastic constants, and its cutoff's middle is 570 eV in r²SCAN, 510 eV in HSE06 and 510 eV in PBEsol. Each relaxed cell was searched for lower electronic states, with an open shell's net spin held. A strained one starts from the unstrained structure and magnetic order, so another form may come lower under strain. Dipoles come from the stress less the perfect supercell's, averaged over the defect's own symmetry. Charged formation energies have Kumagai and Oba's correction, with r²SCAN's static permittivity and its slope in the strain. Their dipoles take the band edge's own slope, in place of the program's estimated offset. A barrier is a plain difference of energies.", "known_error": "This kind missed its check against measurements. The main methods missed five measured migration volumes, all small, by 93% of their mean size on average. Only one was in a host with a gap, germanium, where r²SCAN has the right sign but over twice the size. No saddle's anisotropy was checked. A migration volume can depend on the supercell's size, mostly in oxides and Ge. In r²SCAN a larger supercell changed 13 of 77 migration volumes by over 10% and 0.5 Å³, with a median of 19% among those. Ten of them were among the 32 in oxides, and two among the five in Ge.", "definitions": "Strain and stress are positive in tension. The conventional cell's a lies along x and its b in the plane of x and y, and tensors are listed as xx, yy, zz, yz, xz and xy. The elastic dipole is minus the formation energy's slope in the strain, with the atoms' chemical potentials fixed. The relaxation volume is that energy's slope in the pressure, where 1 Å³ is 6.24 meV/GPa. It's the crystal's change of volume at a fixed number of sites. An atom's listed neighbours are only its nearest, and may leave out bonds that are over about a tenth longer. A charged defect's values depend on where its electrons go, and have the Fermi level tied to the valence band's top unless they name the conduction band. Where a strain splits either edge, dipoles and slopes take its mean. The barrier is the saddle's energy over the lowest form's, which needn't lie beside it, and leaves out the defect's formation. The migration dipole is the saddle's less the mean over the lowest form's orientations, and a positive migration volume means that pressure raises the barrier. Under biaxial strain the crystal is a film on the named plane with a free face, and under uniaxial stress a bar along the named direction with free sides, both by linear elasticity.", "notes": ["By the search, a change of spin on the way could lower the barrier.", "Another saddle on the path lay within 0.15 eV of this one, and could become the highest under strain.", "This charge needn't be the stable one at a given Fermi level.", "Without strain, one such path runs only along one line, or any equivalent one, and the search found none as low that spreads further.", "All the methods share a supercell and k-point that needn't have the host's symmetry. Where an unpaired electron has nearly equal orbitals to choose from, that can pick one or turn the dipole."], "host_crystal": {"space_group": "P2_1/c", "a_b_c_Å": {"r²SCAN": [5.153, 5.225, 5.33], "HSE06": [5.15, 5.197, 5.323], "PBEsol": [5.128, 5.211, 5.296]}, "β_in_r²SCAN_degrees": 99.4, "volume_per_atom_Å3": {"r²SCAN": 11.8, "HSE06": 11.71, "PBEsol": 11.63}, "bulk_modulus_GPa": {"r²SCAN": 176, "HSE06": 203, "PBEsol": 170}, "elastic_constants_in_r²SCAN_GPa": {"C11": 320, "C12": 175, "C13": 88, "C15": 48, "C22": 399, "C23": 166, "C25": -6, "C33": 248, "C35": 9, "C44": 86, "C46": -10, "C55": 89, "C66": 130}, "band_gap_eV": {"r²SCAN": 4.15, "HSE06": 5.3, "PBEsol": 3.59}, "gap_under_pressure_meV_per_GPa": {"r²SCAN": 0.8, "HSE06": -3.6, "PBEsol": 6.0}}, "lowest_form": {"charge": 2, "net_spin_μB": 3, "structure_in_r²SCAN": {"point_group_within_0.04_Å": "-1", "in_words": "One Mn lies between the sites, with 4 O at 1.88 to 1.90 Å and 2 Zr at 2.54 Å. The largest moments, in μB, are 2.74 on Mn.", "nearest_atoms_Å": ["Mn 0.00 0.00 0.00", "O -0.04 0.81 -1.70", "O 0.04 -0.81 1.70", "O 0.46 -1.66 -0.80", "O -0.46 1.66 0.80", "Zr -1.91 0.22 1.66", "Zr 1.91 -0.22 -1.66"]}, "Bader_charges_and_volumes_in_r²SCAN": "Mn +1.31 e and 8.9 Å³; the perfect host's O -1.34 e and 12.7 Å³; the perfect host's Zr +2.69 e and 10.0 Å³", "elastic_dipole_eV": {"r²SCAN": [6.2, 13.1, 6.5, -0.4, -2.7, -2.3], "HSE06": [6.6, 13.3, 8.8, -0.1, -3.2, -2.6], "PBEsol": [4.9, 12.0, 5.6, -0.3, -2.3, -2.3]}, "relaxation_volume_Å3": {"r²SCAN": 6.6, "HSE06": 7.2, "PBEsol": 5.9}, "relaxation_volume_with_the_Fermi_level_at_the_conduction_band_Å3": {"r²SCAN": 6.9, "HSE06": 6.1, "PBEsol": 7.8}}, "saddle": {"charge": 2, "net_spin_μB": 3, "structure_in_r²SCAN": {"point_group_within_0.04_Å": "1", "in_words": "One Mn has 2 O at 1.86 to 1.91 Å, 1 O at 2.09 Å and 1 Zr at 2.47 Å, and lies 0.73 Å from a site of Zr, which in the perfect crystal has 7 neighbours at a mean 2.16 Å. One Zr lies between the sites, with 5 O at 2.00 to 2.10 Å, 1 O at 2.35 Å and 1 Mn at 2.47 Å. The largest moments, in μB, are 2.87 on Mn and -0.10 on Zr.", "nearest_atoms_Å": ["Zr -0.81 0.11 0.92", "Mn 0.81 -0.11 -0.92", "O 2.01 -1.36 -1.63", "O 1.43 1.45 -1.84", "O -1.57 0.92 -0.75", "O -1.05 -1.76 0.21", "O 0.82 1.38 0.81", "O -0.44 -0.79 -2.46", "O -1.91 1.69 1.77", "O -1.43 -0.80 2.72", "O 1.18 -1.11 1.08"]}, "Bader_charges_and_volumes_in_r²SCAN": "Mn +1.42 e and 9.1 Å³; Zr +2.39 e and 9.9 Å³", "elastic_dipole_eV": {"r²SCAN": [8.7, 22.1, 13.6, -3.3, -3.7, -0.3], "HSE06": [10.5, 22.8, 17.3, -2.8, -4.2, -0.3], "PBEsol": [6.8, 20.6, 11.9, -3.5, -2.8, 0.3]}, "relaxation_volume_Å3": {"r²SCAN": 11.6, "HSE06": 12.7, "PBEsol": 10.2}, "relaxation_volume_with_the_Fermi_level_at_the_conduction_band_Å3": {"r²SCAN": 11.8, "HSE06": 11.6, "PBEsol": 12.2}}, "hop": {"largest_moves_between_its_ends": "Mn by (-1.1, 0.1, -1.2) Å", "barrier_eV": {"r²SCAN": 3.15, "HSE06": 3.05, "PBEsol": 3.08}, "migration_dipole_eV": {"r²SCAN": [2.5, 9.0, 7.1, -3.3, -0.9, -0.3], "HSE06": [3.8, 9.5, 8.5, -2.8, -1.0, -0.3], "PBEsol": [1.9, 8.6, 6.4, -3.5, -0.5, 0.3]}, "migration_volume_Å3": {"r²SCAN": 5.0, "HSE06": 5.5, "PBEsol": 4.4}, "slopes_of_the_barrier": {"meV_per_%_of_biaxial_strain": {"(0 0 1)": {"r²SCAN": -47, "HSE06": -57, "PBEsol": -45}}, "meV_per_%_of_strain_under_uniaxial_stress": {"[1 0 0]": {"r²SCAN": 12, "HSE06": 6, "PBEsol": 19}}}, "classical_rates_with_an_assumed_prefactor_of_1e13_per_s": {"at_400_°C": {"log10_of_hops_per_s": {"r²SCAN": -10.6, "HSE06": -9.8, "PBEsol": -10.1}, "factor_at_1_GPa_of_pressure": {"r²SCAN": 0.59, "HSE06": 0.55, "PBEsol": 0.62}, "range_of_the_methods_in_decades": 0.7}}}, "agreement_of_the_methods": "Each of the defect's volumes and slopes has 3 methods. Of the 7 that aren't close to zero, they agree on every sign, and their range is a median 21% of the largest size.", "series_in_r²SCAN": {"hydrostatic_pressure": {"volume_change_%": [-1.5, 0.0, 1.5], "pressure_GPa": [2.44, 0.0, -2.84], "lowest_form": {"mean_distance_from_Mn_to_its_4_nearest_O_Å": [1.889, 1.891, 1.893]}, "saddle": {"mean_distance_from_Mn_to_its_2_nearest_O_Å": [1.885, 1.887, 1.89]}, "barrier_eV": [3.219, 3.147, 3.058]}, "biaxial_strain_on_(0 0 1)": {"strain_%": [-2.0, -1.0, 0.0, 1.0, 2.0], "stress_GPa": [-7.99, -4.03, 0.0, 3.92, 7.67], "volume_change_per_unit_strain": 0.99, "lowest_form": {"mean_distance_from_Mn_to_its_4_nearest_O_Å": [1.894, 1.892, 1.891, 1.889, 1.888]}, "saddle": {"mean_distance_from_Mn_to_its_2_nearest_O_Å": [1.873, 1.879, 1.887, 1.898, 1.909]}, "barrier_eV": [3.206, 3.186, 3.147, 3.092, 3.022]}, "uniaxial_stress_along_[1 0 0]": {"strain_%": [-1.0, 0.0, 1.0], "stress_GPa": [-2.08, 0.0, 2.22], "volume_change_per_unit_strain": 0.52, "lowest_form": {"mean_distance_from_Mn_to_its_4_nearest_O_Å": [1.894, 1.891, 1.888]}, "saddle": {"mean_distance_from_Mn_to_its_2_nearest_O_Å": [1.887, 1.887, 1.888]}, "barrier_eV": [3.132, 3.147, 3.156]}}, "run_times": ["r²SCAN relaxation and search for lower states of the perfect supercell, in the DFT code (144 atoms): 147 s on 8 vCPUs (AMD EPYC).", "r²SCAN relaxation and search for lower states, in the DFT code (145 atoms): 418 s on 8 vCPUs (Intel Xeon).", "r²SCAN relaxations and searches for lower states under strain of the perfect supercell, in the DFT code, 3 runs (144 atoms): 333 to 593 s each on 8 vCPUs (AMD EPYC).", "r²SCAN relaxations and searches for lower states under strain, in the DFT code (145 atoms): 3,241 s on 8 vCPUs (AMD EPYC).", "r²SCAN saddle search and search for lower states, in the DFT code (145 atoms): 2,884 s on 8 vCPUs (Intel Xeon).", "r²SCAN saddle searches and searches for lower states under strain, in the DFT code (145 atoms): 6,206 s on 8 vCPUs (Intel Xeon).", "HSE06 relaxation and search for lower states of the perfect supercell, in the DFT code (144 atoms): 37 s on one H200.", "HSE06 relaxation and search for lower states, in the DFT code (145 atoms): 37 s on one H100.", "HSE06 saddle search and search for lower states, in the DFT code (145 atoms): 58 s on one H100.", "PBEsol relaxation and search for lower states of the perfect supercell, in the DFT code (144 atoms): 89 s on 8 vCPUs (AMD EPYC).", "PBEsol relaxation and search for lower states, in the DFT code (145 atoms): 268 s on 8 vCPUs (AMD EPYC 9755).", "PBEsol saddle search and search for lower states, in the DFT code (145 atoms): 504 s on 8 vCPUs (AMD EPYC 9755)."]}